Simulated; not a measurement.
{"material": "amorphous Ge₃₉As₂₄Se₃₇", "family": "selector and phase-change alloys", "design": {"base": "Ge", "second": "Se", "second_percent": 37, "third": "As", "third_percent": 24, "fourth": null, "fourth_percent": 0}, "nominal_atomic_percent": {"As": 24.0, "Ge": 39.0, "Se": 37.0}, "method": "A learned potential (a NEP) cooled 6 melts of about 100 atoms (starting temperature 1200 K) at 0.7 K/ps, under 0.3 GPa, and another, PET-MAD, annealed them. r²SCAN+rVV10 then relaxed each glass's atoms and volume at 0 K. The melts were cooled under a load, which was chosen to bring six trial glasses near their measured densities. So fast a quench leaves more disorder than a real glass has, and the composition may really crystallise or unmix. VASP then calculated the cells in r²SCAN+rVV10 at one k-point, without spin. A cell counts as relaxed if no force is over 0.15 eV/Å. A learned potential proposes how the ions follow a strain or a field, and directions in which it slides are pinned. That can leave one cell's modulus a fifth too high. The moduli are Voigt's averages, an upper bound. Neighbours are counted within 0.4 Å of the sum of their covalent radii but not across four-membered rings, and their means are over the atoms. The mean bond length averages each kind of bond's median. The formation energy is from the elements' crystals and molecules, whose runs had their own cutoff and k-meshes, with no correction. The electrons' responses are plain r²SCAN's. The spectrum is of independent electrons on a finer mesh, with the empty bands raised by HSE06's shift. Tauc's line is fitted where α is 100,000 to 400,000 per cm. The index is at 1550 nm, from that spectrum alone. The index leaves out the defects' absorption, below the Tauc gap or under 0.25 eV in r²SCAN. A nearly gapless cell's index can be a fifth from the others'.", "check_against_measurements": {"summary": "Against measurements on chalcogenide films and glasses, this method's mean error, and its root-mean-square error in a change, were: density 3% low and 4% (32 cases, and 1 with no value); Young's modulus 14% low and 20% (32 cases); index 7% high and 11% (18 cases); dielectric constant κ 4% high and 24% (8 cases, and 2 with no value); Tauc gap 22% low and 29% (27 cases). Over amorphous materials of all sorts, they were 1% high and 2% for 50 bond lengths, and 1% high and 13% for 53 coordination numbers. Between like materials the Tauc gap did no better than predicting no change. There were too few cases to judge dielectric constant κ. No formation energy or thermal conductivity was compared.", "properties": {"density": {"bar": "met", "least_change_taken_as_resolved": "10%"}, "Young's modulus": {"bar": "missed, with an error in a change of 20%, against a bar of 13% and 44% for predicting no change", "least_change_taken_as_resolved": "22%"}, "refractive index": {"bar": "missed, with an error in a change of 11%, against a bar of 3.5% and 22% for predicting no change", "least_change_taken_as_resolved": "13%"}, "mean bond length": {"bar": "missed, with an error in a change of 2.7% among films, against a bar of 2% and 22% for predicting no change", "least_change_taken_as_resolved": "4%"}, "mean coordination number": {"bar": "missed, with an error in a change of 13% (15% among films), against a bar of 10% and 69% for predicting no change", "least_change_taken_as_resolved": "17%"}}, "failed": {"Tauc gap, between like materials": "an error in a change of 29%, against a bar of 9% and 24% for predicting no change"}}, "remarks": ["Tauc's line is fitted to the cells' mean r²SCAN spectrum of independent electrons, raised by that much, where α is 100,000 to 400,000 cm⁻¹."], "density_g_per_cm3": {"mean": 4.802, "standard_error": 0.026, "cells": 6}, "youngs_modulus_gpa": {"mean": 35.61, "standard_error": 0.838, "cells": 5}, "refractive_index": {"mean": 3.919, "standard_error": 0.1, "cells": 4}, "static_dielectric_constant": {"mean": 19.778, "standard_error": 1.602, "cells": 4}, "tauc_gap_ev": {"mean": 0.661, "standard_error": 0.09, "cells": 4}, "mean_coordination": {"mean": 3.033, "standard_error": 0.007, "cells": 6}, "mean_bond_length_angstrom": {"mean": 2.456, "standard_error": 0.002, "cells": 6}, "formation_energy_ev_per_atom": {"mean": -0.06, "standard_error": 0.002, "cells": 6}, "reuss_lower_bound_on_youngs_modulus_gpa": 33.004, "neighbours": {"As": {"As": {"number": 1.222, "median_distance_angstrom": 2.477}, "Ge": {"number": 1.632, "median_distance_angstrom": 2.485}, "Se": {"number": 0.236, "median_distance_angstrom": 2.427}}, "Ge": {"As": {"number": 1.004, "median_distance_angstrom": 2.485}, "Ge": {"number": 0.752, "median_distance_angstrom": 2.513}, "Se": {"number": 1.987, "median_distance_angstrom": 2.43}}, "Se": {"As": {"number": 0.153, "median_distance_angstrom": 2.427}, "Ge": {"number": 2.095, "median_distance_angstrom": 2.43}}}, "spectrum": {"note": "Near and below the gap it includes the defect states that so fast a quench leaves.", "photon_energy_ev": [0.2, 0.7, 1.2, 1.7, 2.2, 2.7, 3.2, 3.7], "epsilon_2": [0.0, 0.551, 4.869, 6.004, 7.635, 9.704, 10.684, 12.064]}, "notes_on_the_results": {"remarks": ["Cell 3 gave no elastic constants. They came out unstable, which this method's noise can cause.", "HSE06's highest filled and lowest empty levels at Γ, which may be a defect's, lie 0.67, 0.82, 0.80, 0.94 eV apart in the cells. It puts the six levels on each side of the gap 0.35 eV further apart, on average, than r²SCAN does.", "The cells' own indices are 4.059, 3.646, 3.871, 4.085, and those cells' mean density is 4.813 g/cm³.", "These cells' mean spectrum absorbs at the index's wavelength (α is about 20,000 cm⁻¹), so that figure is the real part."]}, "run_times": ["melt and quench on a learned NEP in LAMMPS, and an anneal on PET-MAD-S 1.6, 6 runs (100 atoms): 1,616 to 1,730 s each on 4 vCPUs (AMD EPYC).", "r²SCAN+rVV10 relaxation in VASP, 6 runs (100 atoms): 776 to 1,259 s each on 16 vCPUs (AMD EPYC, Intel Xeon).", "r²SCAN response to a field in VASP, 4 runs (100 atoms): 1,705 to 5,195 s each on 16 vCPUs (AMD EPYC, Intel Xeon).", "r²SCAN+rVV10 force constants in VASP, 4 runs (100 atoms): 353 to 937 s each on 16 vCPUs (AMD EPYC, Intel Xeon).", "r²SCAN+rVV10 elastic constants in VASP, 5 runs (100 atoms): 860 to 1,208 s each on 16 vCPUs (AMD EPYC, Intel Xeon).", "HSE06 levels in VASP, 4 runs (100 atoms): 171 to 210 s each on 16 vCPUs (AMD EPYC).", "r²SCAN optical spectrum in VASP, 4 runs (100 atoms): 552 to 599 s each on 16 vCPUs (AMD EPYC).", "r²SCAN+rVV10 elastic constants in VASP, with no result: 1,540 s on 16 vCPUs (AMD EPYC)."]}